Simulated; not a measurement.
{"formula": "La2Pt4AgAl3", "space_group": "P-4m2", "property": "electric field gradients and quadrupole couplings", "method": {"name": "r²SCAN", "program": "dft", "known_error": "In our tests on 74 crystals, 83 quadrupole couplings of various elements lay typically 10% from the measured ones, and within 25% four times in five, though small ones can be far off."}, "notes": ["Spin–orbit coupling is left out, which can move the gradients at and beside Pt. In our tests it moved some heavy elements' by next to nothing, and Bi's in Bi₂Se₃ by over half."], "caution": "Some of these results are doubtful; see the notes after them.", "structure": {"cell": {"a": 4.229, "c": 11.072}, "sites": [["La", "2g", 0, 0.5, 0.2522], ["Pt", "1a", 0, 0, 0], ["Pt", "1b", 0.5, 0.5, 0], ["Pt", "2g", 0, 0.5, 0.654], ["Ag", "1c", 0.5, 0.5, 0.5], ["Al", "1d", 0, 0, 0.5], ["Al", "2g", 0, 0.5, 0.8793]], "relaxed_in": "r²SCAN", "starting_structure": "a calculated one from the Alexandria database"}, "values": {"sites": null}, "ground_state": {"method": "r²SCAN", "program": "dft", "energy_above_hull_meV_per_atom": 60, "magnetic_order": "none"}, "notes_on_the_results": {"notes": ["The gradients are for atoms at rest. Vzz is the tensor's principal value of largest size, in 10²¹ V/m², and η its asymmetry. A site's number counts its element's sites in the structure's order. None is given as a value, since a gradient at Pt didn't settle.", "The gradient at Pt1 didn't settle, since its Vzz of about +1.65 changes by 0.50 on a coarser mesh of k-points.", "The gradient at Pt2 didn't settle, since its Vzz of about +1.05 changes by 0.64 on a coarser mesh of k-points.", "At Pt3, Vzz = −19.3 along c (towards a neighbouring Al) and η = 0.92.", "By Löwdin's projections, Pt3's d orbitals hold 9.08 electrons, and dxy + dx²−y² − (dxz + dyz)/2 − dz² is +0.03, with z along the axis of Vzz. These counts move charge from anions to cations, so they compare only between sites with like neighbours, and to about 0.03 electron. A positive imbalance makes Vzz more positive, but uneven p orbitals, which aren't counted, often outweigh it.", "Vzz at other sites: La −6.38 (with η = 0.84, so of unsure sign), Ag +1.68, Al1 −1.77, Al2 −1.31.", "At another element's site that isn't called unsure, a coarser mesh of k-points may change the gradient by up to a quarter, or by 0.04 × 10²¹ V/m² where it is small."]}, "run_times": {"this_property": ["r²SCAN single point with electric field gradients, 2 runs (10 atoms, 800 eV cutoff): 46 s (968 k-points) and 65 s (1,960 k-points) on 16 vCPUs (AMD EPYC).", "r²SCAN single point (10 atoms, 432 k-points): 49 s on 4 vCPUs (Intel Xeon).", "Together these used 33 vCPU-minutes."]}}